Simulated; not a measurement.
{"formula": "LaCoAl", "space_group": "P2_1/c", "property": "electric field gradients and quadrupole couplings", "method": {"name": "r²SCAN", "program": "dft", "known_error": "In our tests on 74 crystals, 83 quadrupole couplings of various elements lay typically 10% from the measured ones, and within 25% four times in five, though small ones can be far off."}, "notes": ["The gradients are for atoms at rest. Vzz is the tensor's principal value of largest size. A coupling is the size of eQVzz/h, for the isotope's tabulated quadrupole moment Q (Stone, IAEA, INDC(NDS)-0833, 2021).", "The remaining notes are on the crystal's structure and ground state.", "r²SCAN puts the magnetic metals Cr, Fe and Co too low in energy beside many of their compounds, so one that has been made can seem unstable, most of all where that element is among its competing phases."], "caution": "Some of these results are doubtful; see the notes after them.", "structure": {"cell": {"a": 6.116, "b": 6.1, "c": 8.735, "beta": 129.16}, "sites": [["La", "4e", 0.1727, 0.1392, 0.3937], ["Co", "4e", 0.3411, 0.6384, 0.3452], ["Al", "4e", 0.3531, 0.6371, 0.6283]], "relaxed_in": "r²SCAN", "starting_structure": "a calculated one from the Alexandria database"}, "values": {"sites": {"La": {"Vzz_1e21_V_per_m2": 20.4, "asymmetry": 0.23, "isotope": "139La", "quadrupole_coupling_size_MHz": 102, "highest_NQR_line_MHz": 21.7}, "Co": {"Vzz_1e21_V_per_m2": 11.0, "asymmetry": 0.2, "isotope": "59Co", "quadrupole_coupling_size_MHz": 112, "highest_NQR_line_MHz": 23.9}, "Al": {"Vzz_1e21_V_per_m2": -4.74, "asymmetry": 0.78, "Vzz_axis": "at 13° to its shortest bond (to Co)", "isotope": "27Al", "quadrupole_coupling_size_MHz": 16.8, "highest_NQR_line_MHz": 4.61}}}, "ground_state": {"method": "r²SCAN", "program": "dft", "energy_above_hull_meV_per_atom": 64, "magnetic_order": "none"}, "notes_on_the_results": {"notes": ["By Löwdin's projections, Al's p orbital along the axis of Vzz holds 0.88 electrons, and the two across it 0.69 each on average. These counts move charge from anions to cations, so they compare only between sites with like neighbours, and to about 0.03 electron. In our tests an imbalance of under 0.2 electron followed the gradient poorly.", "At La and Co, a coarser mesh of k-points may change the gradient by up to a quarter, or by 0.04 × 10²¹ V/m² where it is small.", "The remaining notes are on the crystal's structure and ground state.", "Another structure of this formula, one built by analogy with a form of CeCoAl, in space group C2/m, lies 11 meV per atom below the crystal."]}, "run_times": {"this_property": ["r²SCAN single point with electric field gradients, 2 runs (12 atoms): 17 s (336 k-points) and 26 s (770 k-points) on 16 vCPUs (AMD EPYC).", "r²SCAN single point (12 atoms, 336 k-points): 20 s on 16 vCPUs (AMD EPYC).", "Together these used 17 vCPU-minutes."]}}